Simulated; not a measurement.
{"formula": "LaRuSn2", "space_group": "Cmcm", "property": "orbital make-up of the electronic states", "method": {"name": "r²SCAN, with Löwdin's projections of the states", "program": "our DFT code", "known_error": "In our tests on 61 crystals, our DFT code and VASP agreed within 0.05 eV on a centre and 1 point on a share nine times in ten, but another choice of orbitals often changes a share by 10 to 60% of itself, and typically moves a centre by 0.1 eV, or by 0.3 for an early metal's d and 0.7 for a metal's p."}, "notes": ["Our DFT code projects the states on free atoms' orbitals, made orthogonal by Löwdin's method, and our own script averages over energy, so counts and shares are approximate.", "A shell's centre is the mean energy of the middle 80% of its filled states, over all its element's atoms, and its marks are the means around their 10% and 90% points. Its count includes its share of the bonds, so a formally empty shell has one too.", "Energies are from the Fermi level, and states are counted down to −12 eV, or −17 for La 5d, Sn 5s and Sn 5p. A shell may have gaps between its marks, so its centre is a mean and needn't be a level. Weight in a distant band can pull a mark far out, and the centre too.", "Densities of states are of both spins, and are converged to about 5%, except beside narrow peaks and in dips. Those at the Fermi level are averaged over about 0.1 eV, so beside a steep edge they take in its tail.", "The rest of the states lies in shells that aren't named, such as most elements' outer s, or in no orbital, as between the atoms. Most metals' empty p shells aren't projected on, so their neighbours' counts and shares take in part of that weight.", "The d shell of La is wide enough to take in part of the neighbours' states, so its weight in the filled states and at the Fermi level can be too high.", "The f shell of La is empty in the free atom, so its count is mixed in from other states, and its weight in the filled states and at the Fermi level depends much on the projection.", "These states are calculated without spin–orbit coupling, which would split Sn 5p."], "caution": "The crystal's structure or ground state is in some doubt; see the notes after the results.", "values": {"filled_shells": {"La 5d": {"electrons_per_atom": 2.2, "centre_eV": -2.35, "lower_mark_eV": -7.0, "upper_mark_eV": -0.3}, "La 4f": {"electrons_per_atom": 0.2, "centre_eV": -1.53, "lower_mark_eV": -4.3, "upper_mark_eV": -0.2}, "Ru 4d": {"electrons_per_atom": 7.5, "centre_eV": -1.81, "lower_mark_eV": -3.9, "upper_mark_eV": -0.6}, "Sn 5s": {"electrons_per_atom": 1.3, "centre_eV": -7.59, "lower_mark_eV": -9.3, "upper_mark_eV": -3.7}, "Sn 5p": {"electrons_per_atom": 2.6, "centre_eV": -2.79, "lower_mark_eV": -6.0, "upper_mark_eV": -0.6}}, "states_at_the_fermi_level_per_eV_per_atom": 0.51, "mean_states_per_eV_per_atom_in_ranges_from_the_fermi_level": {"−1.5 to 0 eV": 0.9, "−0.3 to 0 eV": 0.76, "0 to 0.3 eV": 0.4, "0 to 1.5 eV": 0.53}, "shares_at_the_fermi_level_percent": {"Ru 4d": 34, "La 5d": 29, "Sn 5p": 25, "La 4f": 3, "Sn 5s": 3, "the rest": 5}, "states_at_the_fermi_level_per_eV_per_atom_of_its_element": {"La 5d": 0.59, "La 4f": 0.068, "Ru 4d": 0.69, "Sn 5s": 0.031, "Sn 5p": 0.26}}, "structure": {"cell": {"a": 4.397, "b": 11.239, "c": 7.636}, "sites": [["La", "4c", 0, 0.0673, 0.25], ["Ru", "4c", 0, 0.7868, 0.25], ["Sn", "8f", 0, 0.3499, 0.0505]], "relaxed_in": "r²SCAN", "starting_structure": "a calculated one from the Alexandria database"}, "ground_state": {"method": "r²SCAN", "program": "our DFT code", "energy_above_hull_meV_per_atom": 18, "magnetic_order": "none"}, "notes_on_the_results": {"notes": ["Within 1.5 eV of the Fermi level the density of states, per eV and atom and averaged over about 0.1 eV, is highest (1.26) at −1.20 eV. It stays above half of that from −2.28 to −0.08 eV, which reaches beyond those 1.5 eV. Within 1.5 eV of the Fermi level it is lowest (0.29) at +0.30 eV.", "The remaining notes are on the crystal's structure and ground state.", "Learned potentials relaxed some other structures of this formula and put them higher, and DFT didn't calculate them, so one may still be lower."]}, "run_times": {"this_property": ["Our DFT code, r²SCAN single point with density of states (8 atoms, 405 k-points, 2,304-point k-mesh for the density of states): 34 s on 16 vCPUs (AMD EPYC)."]}}